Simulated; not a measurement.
{"formula": "La4GaSnO", "space_group": "Cmcm", "property": "relaxed structure and formation energy", "method": {"name": "r²SCAN", "program": "dft", "known_error": "On alloys and other crystals with few anions or none in our tests, it missed measured formation enthalpies by 0.05 eV per atom and volumes by 1.5% on average. Its competing phases and elements may have used any of our builds. Put on one zero, their energies agreed within 0.13 meV per atom in nine of ten, but about one magnetic run in fifty ended in another state."}, "notes": ["The values with spin–orbit coupling rest on a further run, with no atom moved. All the others leave it out.", "The hull is built from a list of measured and predicted phases of these elements, in the same method. Most of those were relaxed by a learned potential and then loosely by DFT, which in a few left the potential's cell as it was.", "The states at the Fermi level are averaged over about 0.1 eV.", "A label such as La1 counts that element's sites, in the structure's order.", "Our list of phases has no other structure of this formula, so none was compared."], "values": {"formation_energy_eV_per_atom": -1.359, "energy_above_hull_meV_per_atom": 52, "cohesive_energy_eV_per_atom": 4.88, "band_gap_eV": 0.0, "states_at_fermi_level_per_eV_per_atom": 0.72, "unenhanced_sommerfeld_coefficient_mJ_per_K2_per_mol_of_atoms": 1.71, "density_g_per_cm3": 6.21, "volume_Å3_per_atom": 29.03, "magnetic_order": "none", "formation_energy_with_spin_orbit_eV_per_atom": -1.36, "band_gap_with_spin_orbit_eV": 0.0, "states_at_fermi_level_with_spin_orbit_per_eV_per_atom": 0.73, "dimensions_of_bonding": 3, "is_polar": false, "nearest_neighbours_Å": {"La–O": 2.45, "La–Ga": 3.06, "La–Sn": 3.3}, "neighbours": {"La1": "3 Ga (1 at 3.06 and 2 at 3.59 Å), 2 Sn at 3.54 Å and 2 La at 3.95 Å", "La2": "1 O at 2.56 Å, 3 Sn (1 at 3.30 and 2 at 3.46 Å), 2 Ga at 3.48 Å and 4 La at 3.83 Å", "La3": "2 O at 2.45 Å (180° apart), 2 Ga at 3.32 Å, 6 La (2 at 3.41, 2 at 3.42 and 2 at 3.83 Å) and 2 Sn at 3.43 Å", "Ga": "9 La at 3.06 to 3.59 Å", "Sn": "9 La at 3.30 to 3.54 Å", "O": "5 La (4 at 2.45 and 1 at 2.56 Å) [OLa₅ square pyramid]"}, "lowest_mixture_of_other_formulas": [{"formula": "La5Ga3", "space_group": "P4/ncc", "share_of_atoms": 0.381, "formation_energy_eV_per_atom": -0.557, "structure_is_from": "the Materials Project"}, {"formula": "La5Sn3O", "space_group": "I4/mcm", "share_of_atoms": 0.321, "formation_energy_eV_per_atom": -1.433, "structure_is_by_analogy": true}, {"formula": "La3SnO", "space_group": "Pm-3m", "share_of_atoms": 0.179, "formation_energy_eV_per_atom": -1.679, "structure_is_from": "Alexandria"}, {"formula": "La2O3", "space_group": "P-3m1", "share_of_atoms": 0.119, "formation_energy_eV_per_atom": -3.683, "structure_is_from": "the Materials Project"}], "energy_above_that_mixture_meV_per_atom": 52}, "structure": {"cell": {"a": 6.825, "b": 17.417, "c": 6.839}, "sites": [["La", "4c", 0, 0.0565, 0.25], ["La", "4c", 0, 0.4209, 0.25], ["La", "8d", 0.25, 0.25, 0], ["Ga", "4c", 0, 0.8806, 0.25], ["Sn", "4c", 0, 0.6102, 0.25], ["O", "4c", 0, 0.2739, 0.25]], "relaxed_in": "r²SCAN", "before_relaxation": {"source": "a calculated one from the Alexandria database", "space_group": "Cmcm", "cell": {"a": 6.808, "b": 17.53, "c": 6.818}, "sites": [["La", "4c", 0, 0.0567, 0.25], ["La", "4c", 0, 0.4218, 0.25], ["La", "8d", 0.25, 0.25, 0], ["Ga", "4c", 0, 0.8807, 0.25], ["Sn", "4c", 0, 0.6106, 0.25], ["O", "4c", 0, 0.2833, 0.25]]}}, "notes_on_the_results": {"notes": ["DFT reaches this structure both by itself and after a learned potential has taken the relaxation's first steps. No distortion of lower symmetry was looked for, except any that an order of spins or orbitals brings, so the crystal may be unstable against one.", "The formation energy is relative to double hcp La, α-Ga, grey Sn and O₂ molecules.", "Weak moments appear on a coarse mesh of k-points, but the finest leaves only a net 0.40 μB in its cell of 14 atoms, which counts as a trace."]}, "run_times": {"relaxation_and_ground_state": ["The learned potential PET-MAD, first guess at the structure, which DFT may not use (14 atoms): 15 s on 4 vCPUs (AMD EPYC).", "r²SCAN single point, 3 runs (14 atoms): from 14 s (90 k-points, light settings) to 60 s (36 k-points, spin-polarised) on 4 vCPUs (Intel Xeon), summing to 1.9 min.", "r²SCAN single point, 3 runs (14 atoms, spin-polarised): from 13 s (90 k-points, light settings) to 32 s (200 k-points) on 16 vCPUs, summing to 58 s.", "r²SCAN relaxation, 3 runs (14 atoms, spin-polarised, 6 steps): from 20 s (36 k-points) to 39 s (120 k-points) on 16 vCPUs (AMD EPYC), summing to 91 s.", "r²SCAN single point with band energies (14 atoms, 120 k-points, bands at 128 k-points): 19 s on 16 vCPUs (AMD EPYC).", "r²SCAN single point with density of states (14 atoms, 75 k-points, 600-point k-mesh for the density of states): 18 s on 16 vCPUs (AMD EPYC).", "r²SCAN+SOC single point with density of states (14 atoms, 75 k-points, 600-point k-mesh for the density of states): 72 s on 16 vCPUs (AMD EPYC).", "Together these used 77 vCPU-minutes."]}}